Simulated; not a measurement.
{"formula": "CaRh6SbAs3", "space_group": "P-6m2", "property": "orbital make-up of the electronic states", "method": {"name": "r²SCAN, with Löwdin's projections of the states", "program": "our DFT code", "known_error": "In our tests on 61 crystals, our DFT code and VASP agreed within 0.05 eV on a centre and 1 point on a share nine times in ten, but another choice of orbitals often changes a share by 10 to 60% of itself, and typically moves a centre by 0.1 eV, or by 0.3 for an early metal's d and 0.7 for a metal's p."}, "notes": ["Our DFT code projects the states on free atoms' orbitals, made orthogonal by Löwdin's method, and our own script averages over energy, so counts and shares are approximate.", "A shell's centre is the mean energy of the middle 80% of its filled states, over all its element's atoms, and its marks are the means around their 10% and 90% points. Its count includes its share of the bonds, so a formally empty shell has one too.", "Energies are from the Fermi level, and states are counted down to −12 eV, or −17 for Sb 5s, Sb 5p, As 4s and As 4p. A shell may have gaps between its marks, so its centre is a mean and needn't be a level. Weight in a distant band can pull a mark far out, and the centre too.", "Densities of states are of both spins, and are converged to about 5%, except beside narrow peaks and in dips. Those at the Fermi level are averaged over about 0.1 eV, so beside a steep edge they take in its tail.", "The rest of the states lies in shells that aren't named, such as most elements' outer s, or in no orbital, as between the atoms. Most metals' empty p shells aren't projected on, so their neighbours' counts and shares take in part of that weight.", "The empty d shell of Ca is projected on for the shares, and not for the counts.", "The d shell of Ca is wide enough to take in part of the neighbours' states, so its weight at the Fermi level can be too high.", "These states are calculated without spin–orbit coupling, which would split Sb 5p."], "values": {"filled_shells": {"Rh 4d": {"electrons_per_atom": 8.4, "centre_eV": -2.81, "lower_mark_eV": -5.3, "upper_mark_eV": -1.1}, "Sb 5s": {"electrons_per_atom": 1.5, "centre_eV": -10.98, "lower_mark_eV": -11.7, "upper_mark_eV": -4.6}, "Sb 5p": {"electrons_per_atom": 3.1, "centre_eV": -5.21, "lower_mark_eV": -6.7, "upper_mark_eV": -2.2}, "As 4s": {"electrons_per_atom": 1.6, "centre_eV": -12.2, "lower_mark_eV": -13.2, "upper_mark_eV": -7.7}, "As 4p": {"electrons_per_atom": 3.5, "centre_eV": -4.64, "lower_mark_eV": -6.5, "upper_mark_eV": -1.6}}, "states_at_the_fermi_level_per_eV_per_atom": 0.49, "mean_states_per_eV_per_atom_in_ranges_from_the_fermi_level": {"−1.5 to 0 eV": 0.62, "−0.3 to 0 eV": 0.5, "0 to 0.3 eV": 0.45, "0 to 1.5 eV": 0.44}, "shares_at_the_fermi_level_percent": {"Rh 4d": 69, "As 4p": 18, "Ca 3d": 4, "Sb 5p": 3, "As 4s": 2, "the rest": 5}, "states_at_the_fermi_level_per_eV_per_atom_of_its_element": {"Ca 3d": 0.19, "Rh 4d": 0.62, "Sb 5s": 0.017, "Sb 5p": 0.18, "As 4s": 0.031, "As 4p": 0.31}}, "structure": {"cell": {"a": 7.366, "c": 3.799}, "sites": [["Ca", "1a", 0, 0, 0], ["Rh", "3j", 0.5396, 0.4604, 0], ["Rh", "3k", 0.1931, 0.8069, 0.5], ["Sb", "1c", "1/3", "2/3", 0], ["As", "3k", 0.8113, 0.1887, 0.5]], "relaxed_in": "r²SCAN", "starting_structure": "a calculated one from the Open Quantum Materials Database"}, "ground_state": {"method": "r²SCAN", "program": "our DFT code", "energy_above_hull_meV_per_atom": 36, "magnetic_order": "none"}, "notes_on_the_results": {"notes": ["Within 1.5 eV of the Fermi level the density of states, per eV and atom and averaged over about 0.1 eV, is highest (1.49) at the lower end of that range. Within 1.5 eV of the Fermi level it is lowest (0.27) at +0.80 eV."]}, "run_times": {"this_property": ["Our DFT code, r²SCAN single point with density of states, 2 runs (11 atoms, 324 k-points, 2,057-point k-mesh for the density of states): 27 to 30 s each on 16 vCPUs (AMD EPYC).", "Of these, the runs added for the analysis of the shells (methods run: r²SCAN) used 7.2 vCPU-minutes.", "Of these, the runs added for the analysis of the Fermi level (methods run: r²SCAN) used 8.0 vCPU-minutes.", "A calculation may also rest on runs that weren't added for it."]}}